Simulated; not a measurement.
{"formula": "Ba2Zn2As2O", "space_group": "P6_3/mmc", "property": "elastic stiffness", "method": {"name": "r²SCAN, from the stresses under strains of about 1% with the atoms relaxed, at 0 K", "program": "dft", "known_error": "In our tests of r²SCAN on semiconductors and insulators without moments, the bulk modulus was typically 6% from the measured one (167 crystals), and the shear modulus 4%, mostly too high (57)."}, "notes": ["The constants are the independent ones, in Voigt's notation, with x along a and y in the plane of a and b.", "The first three moduli are a polycrystal's, as Hill's means of Reuss's and Voigt's bounds, and they give the sound speeds and the Debye temperature. The hydrostatic bulk modulus is a single crystal's, in the limit of zero pressure. The minimum conductivity is Cahill's estimate of what vibrations alone would carry in the same solid fully disordered, at high temperature, and isn't the crystal's.", "An elastically stable crystal can still have unstable vibrations.", "The remaining notes are on the crystal's structure and ground state.", "The gap of an oxide of Zn, Cd, In or tetravalent Sn in r²SCAN is often half the real one."], "values": {"bulk_modulus_GPa": 59.1, "shear_modulus_GPa": 36.7, "young_modulus_GPa": 91.2, "poisson_ratio": 0.24, "elastically_stable": true, "elastic_constants_GPa": {"C11": 110, "C12": 49.0, "C13": 30.7, "C33": 96.0, "C44": 43.8}, "density_g_per_cm3": 5.82, "hydrostatic_bulk_modulus_GPa": 58.6, "bulk_modulus_bounds_GPa": [58.6, 59.6], "shear_modulus_bounds_GPa": [36.1, 37.2], "universal_anisotropy_index": 0.17, "bulk_over_shear_modulus": 1.61, "young_moduli_along_x_y_z_GPa": [84.4, 84.4, 84.1], "linear_compressibilities_along_x_y_z_per_TPa": [4.89, 4.89, 7.29], "longitudinal_sound_speed_km_per_s": 4.31, "transverse_sound_speed_km_per_s": 2.51, "mean_sound_speed_km_per_s": 2.78, "debye_temperature_K": 290, "minimum_lattice_thermal_conductivity_W_per_m_K": 0.64}, "structure": {"cell": {"a": 4.395, "c": 19.473}, "sites": [["Ba", "2a", 0, 0, 0], ["Ba", "2b", 0, 0, 0.25], ["Zn", "4f", "1/3", "2/3", 0.1437], ["As", "4f", "1/3", "2/3", 0.6113], ["O", "2c", "1/3", "2/3", 0.25]], "relaxed_in": "r²SCAN", "starting_structure": "a calculated one from the Open Quantum Materials Database"}, "ground_state": {"method": "r²SCAN", "program": "dft", "energy_above_hull_meV_per_atom": 0, "magnetic_order": "none"}, "run_times": {"this_property": ["r²SCAN relaxation in a fixed cell for the elastic constants, 5 runs (14 atoms, 300 k-points): from 13 s (2 steps) to 38 s (4 steps) on 16 vCPUs (AMD EPYC), summing to 2.0 min."]}}